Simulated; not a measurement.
{"formula": "Sr5Ta4O15", "space_group": "P-3m1", "property": "Bader charges", "method": {"name": "r²SCAN, with Bader's analysis of the density", "program": "our DFT code", "known_error": "In our tests on over 100 crystals, our DFT code's and VASP's mean charges of an element differed by 0.01 e in the median, and by about 0.3 e at most, in perchlorates, where our DFT code's match a calculation with all the electrons."}, "notes": ["Sites are numbered by element in the order of the structure's list, and are given only where an element's atoms differ by 0.05 e or more.", "A Bader charge is not an oxidation state: in a salt it's usually smaller, and in an alloy it also counts how the atoms share the space.", "Our own script averages the atoms' charges, and gives any maximum of the density on a bond between two like atoms of a non-metal or metalloid to those atoms.", "The values leave out spin–orbit coupling.", "The remaining notes are on the crystal's structure and ground state.", "In a wide-gap oxide of Ti, V, Nb, Ta, Mo or W, the gap in r²SCAN is typically 0 to 15% below the measured edge of absorption, by our tests.", "With spin–orbit coupling a gap in r²SCAN is usually too narrow, so it needn't be nearer the real one than the gap without."], "caution": "The crystal's structure or ground state is in some doubt; see the notes after the results.", "structure": {"cell": {"a": 5.661, "c": 11.538}, "sites": [["Sr", "1a", 0, 0, 0], ["Sr", "2d", "1/3", "2/3", 0.2219], ["Sr", "2d", "1/3", "2/3", 0.5598], ["Ta", "2c", 0, 0, 0.3179], ["Ta", "2d", "1/3", "2/3", 0.8952], ["O", "3e", 0.5, 0, 0], ["O", "6i", 0.1651, 0.8349, 0.8074], ["O", "6i", 0.1687, 0.8313, 0.3908]], "relaxed_in": "r²SCAN", "starting_structure": "a calculated one from the Materials Project"}, "values": {"mean_charges_e": {"Sr": 1.65, "Ta": 2.96, "O": -1.34}, "charges_of_unlike_sites_e": {"Ta1": 2.92, "Ta2": 3.0, "O1": -1.38, "O2": -1.36, "O3": -1.3}, "mean_basin_volumes_Å3": {"Sr": 16.3, "Ta": 9.0, "O": 13.5}}, "ground_state": {"method": "r²SCAN", "program": "our DFT code", "energy_above_hull_meV_per_atom": 14, "magnetic_order": "none"}, "notes_on_the_results": {"notes": ["The remaining notes are on the crystal's structure and ground state.", "The crystal lies 14 meV per atom above another structure of this formula, one from the Materials Project in space group P-3c1."]}, "run_times": {"this_property": ["Our DFT code, r²SCAN single point with Bader charges (24 atoms, 196 k-points): 15 s on 16 vCPUs (AMD EPYC)."]}}